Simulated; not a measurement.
{"formula": "BaNiPaS3", "space_group": "Cmcm", "property": "altermagnetism and spin splitting", "method": {"name": "r²SCAN", "program": "dft", "known_error": "Its classing of a given order agreed with a second analysis for all 137 antiferromagnets in our tests, so it is as sure as the calculated order and structure."}, "notes": ["The values leave out spin–orbit coupling.", "The remaining notes are on the crystal's structure and ground state.", "Few compounds of Pa have been made, so a missing competing phase is likelier than usual.", "A partly filled 5f shell has several states in r²SCAN, and a calculation can end in one that is up to 0.1 eV per atom above the lowest, with another gap and another ranking of the magnetic orders.", "The moments on protactinium are the spins alone, without the orbital moment, which opposes the spin and is usually as large or larger. The real moments on protactinium, and their order, may be quite different, or they may vanish.", "r²SCAN puts the filled 5f levels of protactinium too high and the empty ones too low, so the real gap may be much wider than r²SCAN's.", "The ground state's two gaps alone don't show whether spin–orbit coupling has inverted the bands.", "r²SCAN can choose the wrong magnetic order, or give one to a crystal that really has none."], "values": {"is_altermagnet": false, "largest_spin_moment_within_a_sphere_μB": 0.68, "best_other_order_less_best_altermagnet_meV_per_magnetic_atom": -3.0}, "structure": {"cell": {"a": 3.89, "b": 13.644, "c": 10.248}, "sites": [["Ba", "4c", 0, 0.2577, 0.25], ["Ni", "4c", 0, 0.5308, 0.25], ["Pa", "4a", 0, 0, 0], ["S", "4c", 0, 0.9397, 0.25], ["S", "8f", 0, 0.3681, 0.5723]], "relaxed_in": "r²SCAN", "starting_structure": "a calculated one from the Alexandria database"}, "ground_state": {"method": "r²SCAN", "program": "dft", "energy_above_hull_meV_per_atom": 25, "magnetic_order": "antiferromagnetic"}, "notes_on_the_results": {"notes": ["In the calculated order, spins are parallel out to 3.89 Å, and opposed in all of the Pa–Pa pairs at 5.12 Å and in all at 6.43 Å. The real crystal's pattern can be another.", "It isn't an altermagnet, since a translation takes one spin's atoms to the other's, which makes the two spins' bands the same at every k-point. Of the orders that were searched, the best altermagnet lies 3 meV per Pa higher. That compares the best order of each sort on the structure and k-points of the search's rougher runs, and so leaves out what each gains by relaxing."]}}